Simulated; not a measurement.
{"material": "amorphous Hf₅₈Ti₂₁Si₁₁Y₁₀ oxide", "nominal_atomic_percent": {"Hf": 19.66, "O": 66.1, "Si": 3.73, "Ti": 7.12, "Y": 3.39}, "how_its_cells_were_made": "The learned potential PET-MAD-S 1.6 cooled 6 melts of about 101 atoms (starting temperature 4000 to 4500 K) at 87 to 98 K/ps, with its pressure corrected to DFT's, to 45% of their starting temperature, and then to 300 K in a few ps. VASP, in r²SCAN+rVV10 without spin, then relaxed each glass's atoms and volume at 0 K. Springs kept the hot anions from pairing. So fast a quench leaves more disorder than a real glass has, and the composition may really crystallise or unmix.", "cell": "Number 5 of 6. One cell's values scatter about the glass's.", "atoms_in_the_cell": {"Hf": 20, "O": 68, "Si": 4, "Ti": 7, "Y": 4}, "structure": {"method": "A learned potential's quench, last relaxed in r²SCAN+rVV10 by our DFT code.", "cubic_cell_side_angstrom": 10.928, "positions_angstrom": {"Hf": [[5.04, 0.33, 0.82], [7.67, 9.01, 6.37], [3.76, 7.75, 1.22], [3.34, 7.16, 4.96], [3.51, 3.68, 1.33], [1.24, 4.2, 4.7], [3.32, 4.33, 7.19], [0.32, 2.77, 10.44], [10.66, 5.38, 7.63], [5.78, 8.93, 3.3], [2.75, 7.82, 8.86], [4.28, 9.86, 6.79], [4.75, 5.53, 9.91], [2.91, 0.82, 8.77], [6.31, 5.18, 6.09], [10.33, 0.01, 8.52], [6.78, 10.68, 8.99], [6.67, 1.08, 4.09], [8.05, 5.45, 10.73], [9.35, 2.73, 5.78]], "O": [[5.45, 9.78, 10.37], [7.02, 4.81, 1.41], [6.65, 10.03, 5.03], [1.41, 5.82, 0.8], [2.26, 1.05, 3.86], [7.6, 3.74, 9.66], [4.02, 9.73, 2.0], [10.62, 1.37, 6.81], [5.82, 8.12, 1.36], [10.19, 4.63, 5.57], [4.96, 1.5, 5.02], [6.04, 9.2, 7.6], [5.39, 4.54, 7.89], [6.29, 10.85, 2.54], [8.54, 10.26, 7.7], [4.33, 7.55, 10.11], [2.53, 2.92, 5.65], [9.49, 6.02, 9.35], [9.45, 3.6, 7.78], [3.41, 2.71, 8.28], [9.05, 9.94, 2.06], [0.4, 10.56, 4.73], [10.39, 7.03, 6.52], [2.1, 7.86, 2.42], [6.85, 5.37, 4.09], [8.84, 4.11, 3.12], [3.19, 5.71, 8.7], [3.61, 7.85, 6.94], [0.89, 6.97, 8.92], [4.49, 7.29, 3.33], [0.41, 9.62, 7.44], [7.81, 9.22, 9.91], [6.45, 1.14, 10.51], [9.86, 4.7, 0.65], [8.62, 1.3, 4.5], [10.29, 2.36, 1.53], [3.11, 9.74, 8.49], [7.6, 7.94, 3.35], [4.26, 1.93, 2.15], [3.64, 1.0, 10.55], [7.51, 3.64, 5.95], [1.89, 3.0, 0.6], [10.18, 7.11, 3.07], [4.99, 0.55, 8.03], [4.29, 5.39, 5.65], [2.99, 3.84, 3.31], [4.15, 9.26, 4.8], [0.84, 10.2, 1.73], [9.5, 1.76, 9.67], [9.29, 8.8, 5.21], [10.84, 9.99, 10.16], [1.83, 6.05, 4.11], [4.77, 3.67, 10.64], [6.56, 6.41, 9.74], [7.5, 1.71, 8.03], [8.12, 7.31, 0.65], [1.51, 5.05, 6.67], [0.11, 2.42, 4.51], [7.33, 6.91, 6.29], [4.01, 5.7, 0.95], [6.54, 2.86, 3.17], [2.16, 8.62, 10.82], [10.76, 7.82, 0.73], [1.01, 1.33, 9.21], [1.66, 8.36, 5.09], [0.57, 4.43, 9.41], [0.36, 4.56, 2.83], [2.59, 0.35, 6.56]], "Si": [[10.06, 3.88, 2.06], [7.19, 4.29, 2.91], [0.7, 9.22, 0.42], [8.51, 2.72, 8.8]], "Ti": [[8.93, 8.2, 2.05], [0.08, 8.75, 5.92], [3.63, 2.19, 3.97], [1.19, 1.08, 5.63], [0.18, 6.2, 10.4], [6.53, 8.19, 10.58], [0.91, 6.5, 2.44]], "Y": [[5.57, 2.54, 8.98], [10.24, 0.56, 2.95], [8.95, 6.45, 4.73], [2.28, 9.83, 3.44]]}}, "density": {"method": "The volume that VASP's r²SCAN+rVV10 gave after the learned potential's quench.", "known_error": "It was 4% from the measured density (root mean square) in 45 oxide glasses and dense films.", "g_per_cm3": 6.95}, "thermal_conductivity": {"method": "Calculated by the harmonic theory of Allen and Feldman, in r²SCAN+rVV10 without spin, by our plane-wave PAW DFT code. That relaxed the cell's atoms again at its volume, to 0.003 eV/Å, and found its force constants by perturbation theory, at 500 eV and Γ. They were interpolated to 4×4×4 wavevectors, with the long-ranged forces of the Born charges. A mode's diffusivity sums its couplings to the others by the heat flux, and we gave that sum's delta function a Gaussian's standard deviation of 1.1 meV, which is four spacings of the lower half of the modes. The modes have Bose–Einstein statistics, and the structure is frozen at every temperature. Anharmonicity, the long free paths of sound waves, any electrons' heat and a film's interfaces are left out.", "known_error": "It usually reads low, and it failed its check on films. For about 55 bulk oxide glasses at room temperature, it gave a median 0.8 of the measured value, and 0.65 to 1.1 for eight in ten. About a quarter of those were measured as diffusivities, which we multiplied by our own heat capacities. For 19 oxide and nitride films the median was 0.8 too, but that range was 0.5 to 1.6, and it predicted the changes between one laboratory's films no better than assuming none. In–Zn and In–Ga–Zn oxides read 0.45 to 0.75, and no oxide of Hf or Zr could be checked. Other temperatures are nearly unchecked, and the cold values can be much lower still, as Si₃N₄'s was at 100 K.", "at_300_k_w_per_m_k": 0.79, "along_x_y_and_z_at_300_k_w_per_m_k": [0.798, 0.823, 0.749], "by_temperature_w_per_m_k": {"100 K": 0.387, "150 K": 0.537, "200 K": 0.649, "250 K": 0.731, "300 K": 0.79, "400 K": 0.865, "500 K": 0.907, "600 K": 0.933}}, "dielectric_response": {"method": "Perturbation theory in r²SCAN+rVV10 by our DFT code, on a shifted 2×2×2 mesh, with the ions' part from the harmonic modes at Γ. One soft mode can dominate that part in a cell.", "known_error": "These weren't themselves checked against measurements. In 356 oxide cells both constants were a median 2% above those of a method in VASP, whose static constant erred by about 25% against measured oxides. That one was 1.6 to 1.8 times too high for five of nine films with much La or Zr, and only 0.4 to 0.6 of the four highest measured constants, those of Nb₂O₅, SrTa₂O₆, LaLuO₃ and a bismuth borate.", "electronic_dielectric_constant": 4.12, "static_dielectric_constant": 16.4, "mean_born_charges_e": {"Hf": 5.0, "O": -2.38, "Si": 3.53, "Ti": 4.54, "Y": 3.94}}, "run_times": ["r²SCAN+rVV10 relaxation, perturbation theory with a field and Allen–Feldman sums in our DFT code (103 atoms): 771 s on 16 vCPUs (AMD EPYC)."]}